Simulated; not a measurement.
{"formula": "SrIn2P2", "space_group": "P6_3/mmc", "property": "point defect", "of": {"defect": "C on P's site"}, "method": {"name": "r²SCAN+rVV10 supercell at one k-point, searched from several starting structures in PBEsol, corrected for its size, and set against HSE06's band edges", "program": "VASP 6.6.1, with our DFT code for the band edges and the permittivity, and pydefect 0.10.1 for the correction", "known_error": "Twenty-four acceptors' levels were 0.26 eV from measured ones on average, and mostly too deep; formation energies were 0.5 eV off for Schottky and Frenkel pairs, nearly all in halides, and a like calculation of neutral oxygen vacancies was 0.8 eV off."}, "notes": ["Charges from +1 to −1 were calculated, in a supercell of 70 atoms whose images lie 10.9 Å apart. There, at one mean-value k-point, away from Γ, VASP relaxed six defect structures with PBEsol, and then, with r²SCAN+rVV10, the best at each charge that the defect held. A relaxation stops, often at its first step in the second functional, once it is predicted to gain under 4 meV more in the first or 8 meV in the second, and that gain is counted. One that runs out of steps may have up to 50 meV left. The size correction (after Kumagai and Oba) uses a static permittivity of 14.6 to 17.9 by axis.", "Only the nearest neighbours are listed, so longer bonds may be left out."], "caution": "Some of these results are doubtful; see the notes after them.", "structure": {"cell": {"a": 4.105, "c": 17.855}, "sites": [["Sr", "2a", 0, 0, 0], ["In", "4f", "1/3", "2/3", 0.1722], ["P", "4f", "1/3", "2/3", 0.6087]], "relaxed_in": "r²SCAN+rVV10", "starting_structure": "a measured one from the Crystallography Open Database"}, "values": {"host_band_gap_eV": 1.02, "stable_charges": [0, -1], "transition_levels": [{"charges": "0/-1", "above_valence_band_eV": 0.01, "below_conduction_band_eV": 1.01, "kind": "shallow acceptor"}], "formation_energy_with_fermi_level_at_valence_band_top_eV": {"0": 2.31, "-1": 2.33}, "formation_energy_with_fermi_level_in_mid_gap_eV": 1.82, "growth_for_these_energies": {"favours_the_defect": "most", "chemical_potentials_from_elements_at_0_K_eV": {"C": 0.0, "P": -1.01}, "in_equilibrium_with": ["elemental C", "solid SrIn₂ from the Materials Project"]}}, "ground_state": {"method": "r²SCAN+rVV10", "program": "our DFT code", "energy_above_hull_meV_per_atom": 0, "magnetic_order": "none"}, "notes_on_the_results": {"notes": ["Aligned by the mean electrostatic potential, HSE06's valence-band top lies 0.17 eV below r²SCAN+rVV10's, and its conduction-band bottom 0.07 eV above r²SCAN+rVV10's, whose gap is 0.78 eV with the supercell's settings. Unless it is said below, a deep level stays put while those edges move, so its depth changes by that edge's shift.", "The level (0/−1) is shallow: no deeper state of its hole was found by a search that began in PBEsol, and a hydrogen-like model with a calculated band mass of 0.2 free-electron masses binds it by roughly 0.011 eV.", "At a charge of −1, it has 3 In at 2.34 Å and 3 Sr at 2.81 Å, where P had 3 In at 2.63 Å and 3 Sr at 3.06 Å.", "With the Fermi level at the valence-band top, the formation energy is 3.55 eV at a charge of +1. By these runs that charge is never stable, and in a larger cell the defect may not keep it.", "The remaining notes are on the crystal's structure and ground state.", "Learned potentials relaxed some other structures of this formula and put them higher, and DFT didn't calculate them, so one may still be lower.", "At its size, the gap in r²SCAN+rVV10 is typically 20 to 40% too narrow, by our tests, and can be under half the real one."]}, "run_times": {"this_property": ["Our DFT code, r²SCAN single point, 2 runs (10 atoms): 7 s (72 k-points) and 9 s (243 k-points) on 4 vCPUs (AMD EPYC).", "Our DFT code, r²SCAN single point with band energies, 3 runs (10 atoms): from 9 s (128 k-points, bands at 13 k-points) to 19 s (128 k-points, bands at 66 k-points) on 4 vCPUs (AMD EPYC), summing to 38 s.", "Our DFT code, HSE06 single point with band energies (10 atoms, 98 k-points, bands at 1 k-point): 42 s on 16 vCPUs (AMD EPYC).", "Our DFT code, r²SCAN DFPT Γ-point phonons, permittivity and Born charges with their ground state (10 atoms, 128 k-points, further k-points of its own for the field's response): 60 s on 16 vCPUs (AMD EPYC).", "pydefect, finite-size charge corrections, 6 runs: 2 s each on 4 vCPUs (Intel Xeon), summing to 12 s.", "Its runs, timed or not, include those on the perfect crystal, and any on an element, but not those behind its hull of competing phases."]}}